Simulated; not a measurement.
{"formula": "AgGeF5", "space_group": "C2/c", "property": "spin–orbit splittings at the band edges", "method": {"name": "r²SCAN with spin–orbit coupling", "program": "dft", "known_error": "In our tests on 11 semiconductors with no atom heavier than tellurium, r²SCAN's split-off energies were typically 5% under the measured ones (in Carrier and Wei, arXiv:cond-mat/0403409), while its gaps are usually too narrow, and its spin splittings have had only one test against measurement (Sakano et al., arXiv:1205.3005)."}, "notes": ["The bands, and so the gap, were made self-consistent with spin–orbit coupling, with no atom moved.", "The crystal has an inversion, which with time reversal keeps every level twofold, so no band's spins are split.", "Coordinates of k are in the reciprocal axes of the conventional cell.", "The remaining notes are on the crystal's structure and ground state.", "r²SCAN puts Cu's and Ag's filled d levels too high, so such a compound's gap is typically 1 to 2 eV too narrow, and can close."], "structure": {"cell": {"a": 8.559, "b": 9.719, "c": 6.117, "beta": 125.13}, "sites": [["Ag", "4e", 0, 0.1296, 0.25], ["Ge", "4c", 0.25, 0.25, 0], ["F", "4e", 0, 0.6821, 0.25], ["F", "8f", 0.1588, 0.0887, 0.0122], ["F", "8f", 0.2378, 0.3068, 0.2651]], "relaxed_in": "r²SCAN", "starting_structure": "a calculated one from the Alexandria database"}, "values": {"r²SCAN_gap_without_the_coupling_eV": 2.82, "r²SCAN_gap_with_the_coupling_eV": 2.71, "valence_top_at": "near k = (0.44, 0.06, 0.06)", "conduction_bottom_at": "Γ", "valence_spin_splitting_meV": 0, "valence_spin_splitting_coefficient_α_eV_Å": 0, "conduction_spin_splitting_meV": 0, "conduction_spin_splitting_coefficient_α_eV_Å": 0}, "ground_state": {"method": "r²SCAN", "program": "dft", "energy_above_hull_meV_per_atom": 0, "magnetic_order": "none"}, "notes_on_the_results": {"notes": ["Without the coupling, neither edge is a threefold level that lies clear of the other bands, so no split-off energy is given."]}, "run_times": {"this_property": ["r²SCAN+SOC single point with band energies (14 atoms, 48 k-points, with a search for the band edges over many further k-points): 13 s on 16 vCPUs (AMD EPYC)."]}}